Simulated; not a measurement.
{"formula": "BaZrF6", "space_group": "Cmme", "property": "point defect", "of": {"defect": "Zr on Ba's site"}, "method": {"name": "HSE06 supercell at one k-point, with the atoms held where r²SCAN left them after a search in PBEsol, and corrected for its size", "program": "VASP 6.6.1, with our DFT code for the band gap and the permittivities, and pydefect 0.10.1 for the correction"}, "notes": ["Charges from +3 to −2 were calculated, in a supercell of 96 atoms whose images lie 10.9 Å apart. There, at one mean-value k-point, away from Γ, VASP relaxed 24 defect structures with PBEsol, and then, with r²SCAN, the best at each charge that the defect held. A relaxation stops, often at its first step in the second functional, once it is predicted to gain under 4 meV more in the first or 8 meV in the second, and that gain is counted. One that runs out of steps may have up to 50 meV left. The size correction (after Kumagai and Oba) uses a static permittivity of 8.8 to 13.8 by axis.", "VASP then ran HSE06 on four of the defect's structures and on the perfect cell, with the atoms held. Those are the states that were stable in r²SCAN or might become so, with any other spin that lay lowest in PBEsol but that neither of the two could hold, and the hybrid hasn't tested any other charge. The valence-band top is the perfect cell's highest level, moved by r²SCAN's step from its k-point to the true top, and the gap of 8.7 eV is HSE06's by our DFT code.", "Where Zr has a partly filled d or f shell, its levels are less sure, since its structures and spins come from semilocal functionals, and a hybrid too can misplace such a shell.", "Each charge's spin was chosen at a k-point that splits degenerate levels, and in PBEsol unless another came close there, so a higher one may be the true one. Only the nearest neighbours are listed, so longer bonds may be left out.", "The remaining notes are on the crystal's structure and ground state.", "A real form can lie above another if it is made at high pressure or temperature. DFT can also misrank two forms, as r²SCAN puts rutile above anatase, and hcp Co above bcc.", "The gap of a halide in r²SCAN is typically 25 to 35% too narrow, by our tests."], "caution": "Some of these results are doubtful; see the notes after them.", "structure": {"cell": {"a": 7.626, "b": 11.514, "c": 5.464}, "sites": [["Ba", "4g", 0, 0.25, 0.4377], ["Zr", "4a", 0.25, 0, 0], ["F", "8m", 0, 0.0658, 0.1586], ["F", "16o", 0.1924, 0.1265, 0.7518]], "relaxed_in": "r²SCAN", "starting_structure": "a measured one from the Crystallography Open Database"}, "values": {"host_band_gap_eV": 8.72, "stable_charges": [2, 1, 0], "transition_levels": [{"charges": "+2/+1", "above_valence_band_eV": 6.58, "below_conduction_band_eV": 2.14}, {"charges": "+1/0", "above_valence_band_eV": 7.49, "below_conduction_band_eV": 1.22}]}, "ground_state": {"method": "r²SCAN", "program": "our DFT code", "energy_above_hull_meV_per_atom": 9, "magnetic_order": "none"}, "notes_on_the_results": {"notes": ["As the Fermi level rises through the gap, the defect's charge goes from +2 to +1, then 0. (+2/+1) lies 6.58 eV above the valence-band top and 2.14 eV below the conduction-band bottom. (+1/0) lies 7.49 eV above the valence-band top and 1.22 eV below the conduction-band bottom. No negative state was found to be stable in the gap.", "Counting from the valence-band top, the study from r²SCAN's energies, in the same gap, has (+3/+2) at 0.59 eV; (+2/+1) at 6.46 eV; (+1/0) at 7.23 eV.", "At a charge of +2, it has 6 F at 1.95 to 2.09 Å, where Ba had 10 F at 2.61 to 2.93 Å (of which 4 F are now 3.39 Å away), and lies 0.7 Å off the site, and 2 F atoms have moved 1.1 to 1.2 Å towards the defect's site. At a charge of +1, with one unpaired electron and 88% of the atoms' spin on one Zr, it has 6 F at 2.02 to 2.25 Å, where Ba had 10 F at 2.61 to 2.93 Å (of which 4 F are now 3.33 Å away), and lies 0.5 Å off the site, and 2 F atoms have moved 0.9 Å towards the defect's site. At a charge of 0, with two unpaired electrons and 95% of the atoms' spin on one Zr, it has 8 F at 2.31 to 2.67 Å, where Ba had 10 F at 2.61 to 2.93 Å (of which 2 F are now 3.49 Å away), and lies 0.4 Å off the site.", "HSE06 often makes so wide a gap too narrow, by a few tenths of an eV or, in the widest, by over 2 eV, so levels may lie further from one edge or both than is given, and one just inside the true gap may be missed.", "The remaining notes are on the crystal's structure and ground state.", "The crystal lies 9 meV per atom above another structure of this formula, a measured one (COD 2106543) in space group P2_1/c."], "on_the_method": {"known_error": "This sort of defect wasn't checked systematically, but donors' levels deeper than 0.1 eV were 0.3 eV from measured ones on average, and anion vacancies' 0.5 eV."}}, "run_times": {"this_property": ["Our DFT code, r²SCAN single point (16 atoms, 48 k-points): 11 s on 4 vCPUs (AMD EPYC).", "Our DFT code, HSE06 single point with band energies (16 atoms, 36 k-points, bands at 3 k-points): 67 s on 16 vCPUs (AMD EPYC).", "Our DFT code, r²SCAN single point with band energies (16 atoms, 90 k-points, bands at 4 k-points): 16 s on 4 vCPUs (AMD EPYC).", "Our DFT code, r²SCAN DFPT Γ-point phonons, permittivity and Born charges with their ground state (16 atoms, 48 k-points, further k-points of its own for the field's response): 29 s on 16 vCPUs (AMD EPYC).", "pydefect, finite-size charge corrections, 24 runs: 2 to 4 s each on 4 vCPUs (AMD EPYC), summing to 56 s.", "Its runs, timed or not, include those on the perfect crystal, and the semilocal search for the defect's structures."]}}